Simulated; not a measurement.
{"formula": "LiRaPO4", "space_group": "P31c", "property": "spin–orbit splittings at the band edges", "method": {"name": "r²SCAN with spin–orbit coupling", "program": "dft", "known_error": "In our tests on 11 semiconductors with no atom heavier than tellurium, r²SCAN's split-off energies were typically 5% under the measured ones (in Carrier and Wei, arXiv:cond-mat/0403409), while its gaps are usually too narrow, and its spin splittings have had only one test against measurement (Sakano et al., arXiv:1205.3005)."}, "notes": ["The bands, and so the gap, were made self-consistent with spin–orbit coupling, with no atom moved.", "The remaining notes are on the crystal's structure and ground state.", "Nearly all the compounds of Ra from which the hull is built are copies of like elements' compounds, so a missing competing phase is likelier than usual.", "The gap in r²SCAN is typically 20 to 30% too narrow, by our tests."], "structure": {"cell": {"a": 5.191, "c": 8.842}, "sites": [["Li", "2b", "1/3", "2/3", 0], ["Ra", "2a", 0, 0, 0.1899], ["P", "2b", "1/3", "2/3", 0.3938], ["O", "2b", "1/3", "2/3", 0.2183], ["O", "6c", 0.05, 0.3857, 0.4483]], "relaxed_in": "r²SCAN", "starting_structure": "a guess, made by putting other elements into another crystal's structure, with its cell estimated from like compounds, by learned potentials and a fit to DFT's volumes"}, "values": {"r²SCAN_gap_without_the_coupling_eV": 4.96, "r²SCAN_gap_with_the_coupling_eV": 4.92, "valence_top_at": "Γ", "conduction_bottom_at": "Γ", "valence_spin_splitting_meV": 0, "valence_spin_splitting_coefficient_α_eV_Å": "under 0.05", "conduction_spin_splitting_meV": 1, "conduction_spin_splitting_coefficient_α_eV_Å": 0.07}, "ground_state": {"method": "r²SCAN", "program": "dft", "energy_above_hull_meV_per_atom": 0, "magnetic_order": "none"}, "notes_on_the_results": {"notes": ["Without the coupling, neither edge is a threefold level that lies clear of the other bands, so no split-off energy is given.", "Spins at the valence edge: the band's two branches lie within 1 meV of each other. Near Γ they have no splitting that is linear in k, or one with a coefficient under 0.05 eV Å.", "Spins at the conduction edge: the band's two branches lie 1.0 meV apart. The edge lies 0.007 Å⁻¹ from Γ, where time reversal makes them meet, and under 1 meV lower than the band there. Near Γ they part by 2αk, with a linear coefficient α of 0.07 eV Å across [0 0 1] and next to nothing along it. The spins circle round the point at right angles to k, in Rashba's pattern. Their component along any one axis makes up at most 50% of their squared length, with each direction of k weighted by its splitting squared. Rashba's pattern makes up 100% of the spins' squared length, with the same weights.", "The remaining notes are on the crystal's structure and ground state.", "The crystal's relaxation began in space group Cc with 14 atoms in the primitive cell, and ended within 0.03 Å of the higher symmetry of space group P31c."]}, "run_times": {"this_property": ["r²SCAN+SOC single point with band energies (14 atoms, 48 k-points, with a search for the band edges over many further k-points): 2.3 min on 16 vCPUs (Intel Xeon)."]}}